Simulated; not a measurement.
{"formula": "Ba5Sr3Ir2", "space_group": "Ibam", "property": "orbital make-up of the electronic states", "method": {"name": "r²SCAN, with Löwdin's projections of the states", "program": "our DFT code", "known_error": "In our tests on 61 crystals, our DFT code and VASP agreed within 0.05 eV on a centre and 1 point on a share nine times in ten, but another choice of orbitals often changes a share by 10 to 60% of itself, and typically moves a centre by 0.1 eV, or by 0.3 for an early metal's d and 0.7 for a metal's p."}, "notes": ["Our DFT code projects the states on free atoms' orbitals, made orthogonal by Löwdin's method, and our own script averages over energy, so counts and shares are approximate.", "The values leave out spin–orbit coupling.", "The remaining notes are on the crystal's structure and ground state.", "r²SCAN can give a metal moments that are too large, or that the real one lacks, and can choose the wrong order."], "caution": "Some of these results are doubtful; see the notes after them.", "values": {"filled_shells": null, "shares_at_the_fermi_level_percent": null}, "structure": {"cell": {"a": 12.459, "b": 17.823, "c": 8.956}, "sites": [["Ba", "4a", 0, 0, 0.25], ["Ba", "8g", 0, 0.2632, 0.25], ["Ba", "8j", 0.2318, 0.3781, 0], ["Sr", "4b", 0.5, 0, 0.25], ["Sr", "8j", 0.2331, 0.6208, 0], ["Ir", "8j", -0.0048, 0.6258, 0]], "relaxed_in": "r²SCAN", "starting_structure": "a calculated one from the Alexandria database"}, "ground_state": {"method": "r²SCAN", "program": "our DFT code", "energy_above_hull_meV_per_atom": 71, "magnetic_order": "ferromagnetic", "kind_of_order_is_decided_in_this_method": false}, "notes_on_the_results": {"notes": ["A run for this analysis departs from the ground state's: a moment differs by 0.79 μB. So one of the two isn't converged, or they are in different states. For that reason its figures, which follow, don't count as the crystal's values. Filled states per atom, of the shells that this analysis covers, with their centre, and in brackets their mean energies around the 10% and the 90% mark: Ba 5p, 6.0 electrons at −14.13 eV (−14.93 to −13.69); Ir 5d, 8.9 electrons at −1.68 eV (−2.05 to −1.16). Energies are from the Fermi level, and states are counted down to −12 eV, or −17 for Ba 5p. A shell may have gaps between its marks, and a little weight in a distant band can pull either one far out.", "A run for this analysis departs from the ground state's: a moment differs by 0.79 μB. So one of the two isn't converged, or they are in different states. For that reason its figures, which follow, don't count as the crystal's values. States at the Fermi level, per eV and per atom of each element: Ba 5d 0.711, Sr 4d 0.492 and Ir 5d 0.177. So the states there are 51% Ba 5d, 21% Sr 4d, 5% Ir 5d and 23% in other orbitals. The d shells of Ba and Sr are wide enough to take in part of their neighbours' states, so their shares can be too high. All the states, of both spins, per eV and atom: 0.704 at the Fermi level. Below it they average 0.978 over 0.3 eV and 0.914 over 1.5 eV, and above it 0.753 and 1.106. Within 1.5 eV of the Fermi level, and averaged over about 0.1 eV, that density is highest (1.58) at the upper end of that range. It is lowest (0.44) at −0.75 eV.", "The remaining notes are on the crystal's structure and ground state.", "The magnetic order is undecided, since a rougher run with opposed spins, which are slight within the atomic spheres, ended near or below parallel spins and wasn't followed up.", "In its magnetic order, a distortion shifts atoms by up to 0.02 Å, which is averaged out in the structure that is given."]}, "run_times": {"this_property": ["Our DFT code, r²SCAN single point with density of states, 8 runs (40 atoms, 192-point k-mesh for the density of states, spin-polarised): from 48 min (36 k-points) to 2.3 h (90 k-points) on 16 vCPUs (Intel Xeon), summing to 11 h.", "Of these, the runs added for the analysis of the shells (methods run: r²SCAN) used 92 vCPU-hours.", "Of these, the runs added for the analysis of the Fermi level (methods run: r²SCAN) used 87 vCPU-hours.", "A calculation may also rest on runs that weren't added for it."]}}